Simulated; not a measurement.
{"fragment": "MoF5", "formula": "MoF5", "face": "tetragonal MoSi₂(110)", "about": "Part of a network of reactions for the thermal atomic layer deposition of MoSi2 on itself. The slab was cut from the crystal at rev-vdW-DF2's lattice (a = 3.215, c = 7.867 Å), and is 6.8 Å thick, with its lowest 50% of atoms held and Mo and Si outermost. In rev-vdW-DF2 its surface energy is 8% above that of the lowest face that was tried, (112), at chemical potentials midway between those of the film's equilibria with its two neighbouring solids. In rev-vdW-DF2's tests of this slab with Cl, CO and an adatom, a finer k-mesh than the energies' moved an energy of adsorption by up to 0.005 eV (0.2%), a wider cell (where the site was the same) by 0.007 eV (0.3%), and more held layers by 0.04 eV (2.1%), where the percentages are of those energies' mean size. The film is taken to be this form of the crystal, though it may grow in another, or be amorphous.", "method": "Plane-wave PAW DFT. rev-vdW-DF2 made the structures and vibrations, from starts that learned potentials proposed, and r²SCAN+rVV10, optB88-vdW and RPBE are single points on those structures. optB88-vdW is close kin to rev-vdW-DF2, so their agreement shows little, and RPBE has no dispersion, so it binds large fragments too weakly. A star marks what is adsorbed. Each fragment is alone in its cell on a clean face, where a film that grows is crowded and rough. Energies are electronic, with no zero-point energy unless they say so. The slab is Mo28Si56, with its lowest 42 atoms held, in a cell of 1.25 nm² by 25 Å, with a dipole correction. Its k-mesh is 2×2 shifted for structures and 3×3 for energies, which are extrapolated from a Gaussian smearing of 0.2 eV. Each energy had a search for lower electronic states. rev-vdW-DF2's also tested for a magnet, and the other methods have spin only where it found one. Free molecules and solids were relaxed in rev-vdW-DF2 too, in cells and meshes of their own, and each method has one cutoff for them and the slab. Atoms count as bonded within 1.22 times the sum of their covalent radii plus 0.1 Å, and hollows of different stacking aren't told apart. Wavenumbers are with the slab held still, so by the reduced mass the stretch of a bond to one of its atoms is too low, by up to about half where that atom is much the lighter.", "search": "The learned potential PET-MAD relaxed 112 starts, which were made by bringing the free molecule down onto the face, and as that could put its centre on the slab, 72 more that were docked. It then tried 96 changes to the lowest. Another learned potential relaxed 144 more starts. DFT relaxed 4 of the proposed structures.", "known_errors": ["Against 9 binding energies of H, O and small molecules on Ru, Rh and Ir, derived from measurements, the mean absolute error was 0.33 eV (29% of the mean size) in rev-vdW-DF2, 0.49 (43%) in r²SCAN+rVV10, 0.33 (29%) in optB88-vdW and 0.29 (25%) in RPBE. In rev-vdW-DF2, all of them were too strong. RPBE's error is mostly that of NH₃ and two alkanes, which it binds too weakly or not at all. In rev-vdW-DF2, 7 differences between them of over 0.2 eV (0.61 on average) were 25% off, and 100% had the right sign. So rev-vdW-DF2 missed our pass mark (0.2 eV and 25%, with differences under 50% off and 85% right in sign). Trends between faces are barely tested. No measured case had a halogen, a precursor or a large ligand, or was on Mo or a compound.", "In all 26 whole reactions that were checked against tabulated enthalpies (of metal halides, carbonyls and RuO₄), all four methods put the way from the gaseous precursor to the film too far uphill, by a mean 1.6 to 1.9 eV a molecule (47% to 57% of the mean size). Their spread doesn't show this error, and how it's shared among the steps is unknown.", "A random 75 early fragments were searched again, about three times as hard and from another seed. In rev-vdW-DF2 that found a state over 0.1 eV lower (3% of a mean formation energy) in 6 of them, by at most 0.8 eV. The larger ones among them had had about 50 to 65 starts on PET-MAD, where later ones have 112."], "first_starts_that_became_something_else_on_PET-MAD": {"MoF4* + F*": 16}, "adsorption_energy_eV": {"reaction": "MoF5(g) → MoF5*", "unpaired_electrons_in_the_gas": 1, "rev-vdW-DF2": -3.5, "r²SCAN+rVV10": -3.69, "optB88-vdW": -3.57, "RPBE": -2.13, "range": "1.56 eV, 48% of their mean size (0.19 eV without RPBE)", "signs": "agree"}, "formation_energy_eV": {"reaction": "Mo(solid) + 5 HF(g) → MoF5* + 2.5 H2(g)", "rev-vdW-DF2": -4.12, "r²SCAN+rVV10": -4.54, "optB88-vdW": -4.6, "RPBE": -2.8, "range": "1.80 eV, 45% of their mean size (0.48 eV without RPBE)", "signs": "agree"}, "desorption": {"about": "Whole, by detailed balance with an ideal gas, assuming that every collision sticks with no barrier, on 15 sites a nm². It may react sooner. The adsorbate's atoms vibrate harmonically on a rigid slab, with imaginary modes and those under 50 cm⁻¹ raised to that, which understates the entropy of what is loosely bound.", "°C": [200, 300, 400], "rev-vdW-DF2_zero_point_change_on_adsorbing_eV": 0.02, "free_energy_of_adsorption_at_10_Pa_eV": {"rev-vdW-DF2": [-2.02, -1.72, -1.43], "r²SCAN+rVV10": [-2.21, -1.91, -1.62], "optB88-vdW": [-2.09, -1.79, -1.5], "RPBE": [-0.65, -0.35, -0.06]}, "log10_rate_constant_per_s": {"rev-vdW-DF2": [-17.8, -11.4, -7.0], "r²SCAN+rVV10": [-19.8, -13.1, -8.4], "optB88-vdW": [-18.5, -12.1, -7.5], "RPBE": [-3.1, 0.6, 3.3], "range": [16.7, 13.7, 11.7], "range_without_RPBE": [2.0, 1.7, 1.4]}}, "in_rev-vdW-DF2": {"bonded": "Mo to 2 Mo and 2 Si; F to 1 Mo (×2)", "bonds_to_the_slab_Å": {"Mo1–Si(s)": [2.53, 2.53], "Mo1–Mo(s)": [2.98, 2.98], "F4–Mo(s)": [2.17], "F5–Mo(s)": [2.17]}, "own_bonds_Å": {"Mo1–F2": 1.97, "Mo1–F3": 1.91, "Mo1–F4": 2.02, "Mo1–F5": 2.02, "Mo1–F6": 1.97}, "bader_charge_e": -1.27, "bader_charges_e": {"Mo1": 1.95, "F2": -0.66, "F3": -0.59, "F4": -0.66, "F5": -0.66, "F6": -0.66}, "work_function_eV": {"clean": 4.45, "with_it": 5.82}, "d_band_centre_of_the_bonded_atoms_when_clean_eV": -0.11, "largest_move_of_a_slab_atom_Å": 0.15, "wavenumbers_cm-1": "61 82 115 136 137 154 163 189 206 267 269 320 348 443 464 465 515 605", "poses_and_their_eV_above_it_on_the_structures_mesh": [["Mo to 2 Mo and 2 Si; F to 1 Mo (×2)", 0.0], ["Mo to 2 Mo and 2 Si; F to 1 Mo (×2)", 0.16], ["Mo to 2 Mo and 2 Si; F to 1 Mo (×2)", 0.2]], "structure_Å": "Mo1 0.00 0.00 2.02; F2 -1.93 0.37 2.25; F3 0.00 0.00 3.93; F4 -0.38 -1.98 2.16; F5 0.39 1.98 2.16; F6 1.93 -0.38 2.24; Si(s) 1.37 -0.26 -0.09; Si(s) -1.37 0.26 -0.09; Mo(s) -0.41 -2.15 -0.01; Mo(s) 0.41 2.15 -0.01"}, "run_times": ["a search for a fragment's poses with the learned potential PET-MAD (90 atoms): 1,641 s on 16 vCPUs (Intel Xeon).", "relaxations with a learned potential, and not DFT (90 atoms): 29 s on one shared H100.", "rev-vdW-DF2 relaxation of a slab, 5 runs (84 to 90 atoms): 23 to 673 s each on 16 vCPUs (AMD EPYC, Intel Xeon).", "rev-vdW-DF2 single point on a slab, with a search for lower electronic states, 3 runs (84 to 90 atoms): 23 to 313 s each on 16 vCPUs (AMD EPYC).", "r²SCAN+rVV10 single point on a slab, with a search for lower electronic states, 2 runs (84 to 90 atoms): 89 to 106 s each on 16 vCPUs (AMD EPYC).", "optB88-vdW single point on a slab, with a search for lower electronic states, 2 runs (84 to 90 atoms): 34 to 157 s each on 16 vCPUs (AMD EPYC, Intel Xeon).", "RPBE single point on a slab, with a search for lower electronic states, 2 runs (84 to 90 atoms): 37 to 61 s each on 16 vCPUs (AMD EPYC).", "rev-vdW-DF2 force constants of an adsorbate by finite differences in the DFT code (90 atoms): 544 s on 16 vCPUs (Intel Xeon)."]}